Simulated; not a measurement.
{"film": "amorphous In–Ga oxide (In:Ga = 1:2)", "defect": "one H in an oxygen vacancy", "series": "Single H atoms in oxygen vacancies in amorphous In–Ga oxide (In:Ga = 1:2), from site to site", "method": "Plane-wave PAW DFT in our DFT code, at the one k-point (¼, ¼, ¼) and at the film's own fixed lattice. r²SCAN found the structures, with the middle of a smooth cutoff at 330 eV in the searches and then at 540 eV. HSE06, DD-PBE0 and HISS are single points at those structures, at 510 eV. DD-PBE0 has 1/ε∞ = 0.284 of exact exchange, by the film's calculated ε∞, and HISS is a double range-separated hybrid. An even number of electrons was relaxed without spin, and then tested for a lower magnetic state in r²SCAN, but in the hybrids only at saddles with a narrow gap. \"HSE06, relaxed\" is no single point, but has each structure converged again in HSE06. At each charge DFT relaxed starting structures about the site, and for a full shell that stayed there a learned potential proposed more. The lowest form at the site was taken, which needn't be the lowest in the cell. Where hops were searched, it then settled, step by step, into any lower minimum that it reaches with its electrons kept, either over less than 0.2 eV or, if that minimum is no hop away, by a way no higher than its lowest hop. Values are for the settled form unless they say otherwise. Only forms with the H on metal were searched, and a hydroxyl beside trapped electrons may lie lower. Further electrons count as the defect's if a metal within 4.2 Å of the H has a good share of them, so their trap may be a new bond beside it. Some starts at −1 moved metals or an O by 1 to 3 Å to make room for one, and how fast such a form arises is unknown. The learned potential followed up only the first round of those starts, and only where that gave a new or lower form. A formation energy has the Fermi level at the conduction edge, counts O from ½O₂ and H from ½H₂ at rest, and has Kumagai and Oba's correction for a charge's images. A level (q/q′) is the Fermi level at which those charges tie. Levels are counted from the same method's conduction edge in the perfect cell, with its atoms at rest, so a negative one is in the gap and a positive one in the band. That edge is at Γ, from a 2×2×2 mesh. Electrons that spread over more than a quarter of the atoms are the band's, and give no value. Atoms' shares and charges, lengths and harmonic wavenumbers are r²SCAN's. A free energy adds the ideal gas and three modes for each atom that comes or goes, and no other change in the film's vibrations or edges. To see whether the glass itself had relaxed, each full shell's form was undone, with any missing O put back in the best of up to 25 holes. A form one hop away wasn't, and may include such a gain. It's the end of one of the lowest few hops, and others may end lower. In, Ga and Zn count as bonded to O within 2.65, 2.35 and 2.5 Å, and to H within 2.45, 2.2 and 2.25. A bond to O is broken or made if it passes that by 0.15 Å on both sides. Coordinates are in Å from the O, the vacant site, the H or the middle of two H.", "film's_making": "The film is modelled by 8 cubic, periodic and stoichiometric cells of 180 atoms, with no surface and no hydrogen of their own. A learned potential cooled each from a melt, at 10 K/ps from 1,900 to 700 K, at no pressure. r²SCAN relaxed the cells to zero pressure, though a cube keeps a shear stress of about 1 GPa, and aged them: it put a vacancy (neutral, and +2) or a proton at each O, or a hydride beside each metal atom, relaxed, undid that and relaxed again, and kept any form that was over 0.04 eV lower with no O–O or metal–metal bond. A wider search can still find lower ones. A sputtered or ALD film isn't made so, and its structure may differ.", "known_errors": "At 34 sites r²SCAN's search was repeated with twice the effort and another seed. Of their 60 forms, 49 kept their energy within 0.05 eV. Seven came out lower, by up to 0.4 eV (about 30% of r²SCAN's gap), and four higher, by up to 0.75. Forms in five compositions were relaxed again in cells eight times as large, in r²SCAN at the lower cutoff and with no new search. Some bare vacancies then gave their electrons to the band, and fell by 0.4 to 1.5 eV (30% of r²SCAN's gap or more), so the small cell can hold forms that a film wouldn't. They were all three neutral ones whose filled level lay within 0.3 eV of the conduction edge, three of 13 from there to 0.7, and seven of nine at +1 within 0.6, but none of 13 deeper forms. With electrons kept at the defect, 39 levels moved by 0.05 eV (root mean square; 4% of that gap), and 81 formation energies by 0.06, but 20 others, in which more than five atoms move over 0.5 Å, by 0.18 (15%). At the same structures, 16 r²SCAN levels differed in VASP by 0.04 eV, and 40 formation energies by 0.07 (root mean squares; 3 and 5% of the gap). From each method's conduction edge, 29 levels lay on average 0.57 eV higher in r²SCAN than in the RPA with G₀W₀'s edge, and 0.40 higher in HSE06 (19 and 14% of G₀W₀'s gap). DD-PBE0's and HISS's differed from the RPA's by 2 and 5% of it (root mean squares), though their gaps are 17% wider. Those tests were made before starts that rearrange the film were added at −1. With about twice the starts, that form's energy then stayed within 0.05 eV at 11 of 16 sites, fell at two, by up to 0.7 eV (about half of r²SCAN's gap), and rose at three, by up to 0.5. In cells eight times as large, 20 forms with two electrons trapped beside one H were relaxed again too. Five of the nine whose filled level lay over r²SCAN's conduction edge or within 0.3 eV of it gave them to the band, but none of 11 deeper ones. With their electrons kept, their levels moved by 0.05 eV (root mean square; 3% of r²SCAN's gap). ", "lab_check": "We found no measured thermodynamic level or formation energy of this defect in an amorphous film, so those and their trends with composition are unchecked. In crystalline ZnO, r²SCAN makes H on an O site a shallow donor, as is observed. Five of hydrogen's harmonic wavenumbers in crystalline ZnO and In₂O₃ were 5.3% from measured ones in r²SCAN (root mean square, with the stretches' anharmonicity taken out), which just misses our bar of 5%. This defect's two were 8% low and 5% high. HSE06's gap of amorphous InGaZnO₄ is 21% under measured ones, and DD-PBE0's and HISS's are 8 to 9% over.", "cell": {"atoms": "In24 Ga48 O108", "side_Å": 13.1, "film's_density_g/cm³": 5.82}, "site": "cell 4, site 120 (Ga3), an O that was chosen at random, apart from its cell's others", "that_O_in_the_perfect_film": {"its_metals_(and_how_many_O_each_has)": "Ga at 1.87 Å (4 O), Ga at 1.88 Å (4 O), Ga at 2.04 Å (6 O)", "Bader_charge_e": -1.31, "electron's_potential_energy_over_the_mean_at_O_eV": -0.26, "atoms_within_3.5_Å_xyz": "O 0.00 0.00 0.00; Ga -0.05 1.19 1.44; Ga -0.15 0.54 -1.80; Ga 0.90 -1.79 0.37; O 2.50 -0.90 -0.32; O 1.19 -0.84 2.48; Ga 2.66 0.86 -0.77; O 0.26 -2.62 -1.28; O 1.51 1.14 -2.29; O 2.00 2.20 0.24; O -1.73 0.82 2.29; O -1.14 -0.77 -2.65; O -1.10 2.70 0.71; O -0.54 -2.63 1.46; O -1.35 1.89 -2.10; Ga -1.54 -2.30 -1.62; O -3.42 0.41 -0.14; Ga -2.81 1.82 0.94"}, "cell's_gap_eV": {"r²SCAN": 1.86, "HSE06": 2.96, "DD-PBE0": 4.0, "HISS": 3.95, "HSE06, relaxed": 3.01}, "calculated_static_permittivity_in_the_correction": 12.8, "charges": [{"charge": "+1", "starting_structures": "28", "hydrogen_is": "H on metal", "hydrogen": [{"nearest_O_Å": 2.104, "its_metals": "Ga at 1.51 Å (3 O)", "Bader_charge_e": -0.33}], "has_settled_at_another_O_site": {"its_metals_(and_how_many_O_each_has)": "Ga at 1.83 Å (4 O), Ga at 1.96 Å (6 O), Ga at 1.99 Å (5 O), In at 2.60 Å (5 O)", "Bader_charge_e": -1.33, "electron's_potential_energy_over_the_mean_at_O_eV": 0.28}, "from_the_chosen_site_Å": 0.9, "film's_change": {"furthest_move": "O by 1.68 Å", "move_over_0.5_Å": "7 O", "bonds_broken": "2 In–O and 2 Ga–O", "bonds_made": "1 In–O and 2 Ga–O"}, "atoms_within_3.5_Å_xyz": "H 0.00 0.00 0.00; Ga 0.26 1.15 0.95; O 1.40 -0.79 -1.36; O -1.43 0.99 1.92; Ga 1.24 -2.40 -0.44; O -0.72 2.64 0.16; O 1.66 -1.29 1.79; Ga 0.48 0.05 -2.79; Ga -2.41 1.66 0.33; O -0.71 1.43 -2.57; O -2.97 0.12 -0.68; O 2.37 1.95 -0.44; O -0.08 -3.03 0.73; Ga 2.76 0.50 -1.41; O 1.42 1.72 2.21", "H's_wavenumbers_cm⁻¹": [2143, 690, 592], "formation_energy_eV": {"r²SCAN": 3.83, "HSE06": 3.9, "DD-PBE0": 4.36, "HISS": 4.47, "HSE06, relaxed": 3.92}, "of_which_the_images'_correction_in_r²SCAN_eV": 0.07, "a_lower_form_one_hop_away": {"hop": "H moves among the metals", "barrier_in_r²SCAN_eV": 0.53, "formation_energy_eV": {"r²SCAN": 3.13, "HSE06": 3.24, "DD-PBE0": 3.72, "HISS": 3.9, "HSE06, relaxed": 3.28}}, "formation_energy_at_the_chosen_site,_before_it_settles_eV": {"r²SCAN": 3.85, "HSE06": 3.88, "DD-PBE0": 4.33, "HISS": 4.43, "HSE06, relaxed": 3.89}, "to_add_for_a_free_energy_eV": {"note": "Those two gases can't be in equilibrium together. In H₂, water sets a far lower potential for O, which wasn't calculated."}}, {"charge": "0", "starting_structures": "11, of which 8 gave electrons to the conduction band", "hydrogen_is": "H on metal", "hydrogen": [{"nearest_O_Å": 2.609, "its_metals": "Ga at 1.57 Å (3 O)", "Bader_charge_e": -0.43}], "trapped_electrons": {"of_the_highest_filled_level": "Ga with 3 O has 25% (and gains 0.45 e), In with 5 O has 16% (and gains 0.26 e)", "closest_of_those_metals": "Ga–In at 3.07 Å, against 3.54 in the perfect film"}, "from_the_chosen_site_Å": 0.36, "film's_change": {"furthest_move": "O by 2.23 Å", "move_over_0.5_Å": "2 O and 2 Ga", "bonds_broken": "1 In–O and 2 Ga–O", "bonds_made": "3 Ga–O"}, "trapped_electrons'_Kohn–Sham_level_eV": {"r²SCAN": -0.79, "HSE06": -1.4, "DD-PBE0": -2.35, "HISS": -2.04}, "formation_energy_eV": {"r²SCAN": 5.97, "HSE06": 5.92, "DD-PBE0": 5.99, "HISS": 6.36}}, {"charge": "−1", "starting_structures": "114, of which 52 gave electrons to the conduction band, 3 went to another place or bonding and 4 trapped their charge elsewhere in the film", "hydrogen_is": "H on metal", "hydrogen": [{"nearest_O_Å": 2.617, "its_metals": "Ga at 1.56 Å (3 O)", "Bader_charge_e": -0.43}], "trapped_electrons": {"of_the_highest_filled_level": "Ga with 3 O has 22% (and gains 0.69 e), In with 5 O has 18% (and gains 0.52 e)", "closest_of_those_metals": "Ga–In at 2.68 Å, against 3.54 in the perfect film"}, "from_the_chosen_site_Å": 0.41, "film's_change": {"furthest_move": "O by 2.52 Å", "move_over_0.5_Å": "2 O and 2 Ga", "bonds_broken": "2 In–O and 2 Ga–O", "bonds_made": "1 In–O and 3 Ga–O"}, "atoms_within_3.5_Å_xyz": "H 0.00 0.00 0.00; Ga -0.18 1.05 1.15; Ga 0.92 -2.20 0.16; O 2.34 -1.08 -0.47; O -1.87 0.53 1.94; O 1.13 -1.31 2.17; O 1.96 2.02 -0.15; Ga 2.54 0.62 -1.14; O -1.28 2.52 0.53; Ga -0.31 1.22 -2.78; O 0.19 -2.64 -1.60; O 0.84 1.74 2.48; O 1.51 0.83 -2.68; O -0.59 -2.95 1.12; O -1.23 -0.56 -2.96; Ga -1.57 -2.16 -1.94; Ga -2.94 1.54 0.63", "H's_wavenumbers_cm⁻¹": [1837, 705, 680], "trapped_electrons'_Kohn–Sham_level_eV": {"r²SCAN": -0.95, "HSE06": -1.63, "DD-PBE0": -2.57, "HISS": -2.26, "HSE06, relaxed": -1.7}, "formation_energy_eV": {"r²SCAN": 5.47, "HSE06": 5.1, "DD-PBE0": 4.72, "HISS": 5.1, "HSE06, relaxed": 5.07}, "of_which_the_images'_correction_in_r²SCAN_eV": 0.1, "to_add_for_a_free_energy_eV": {"for its H, against 0.05 bar of H₂": {"100 °C": 0.31}, "note": "Those two gases can't be in equilibrium together. In H₂, water sets a far lower potential for O, which wasn't calculated."}}], "level_(+1/−1)_from_the_conduction_edge_eV": {"r²SCAN": 0.82, "HSE06": 0.6, "DD-PBE0": 0.18, "HISS": 0.31, "HSE06, relaxed": 0.57}, "that_level_with_the_lower_forms_one_hop_away_eV": {"r²SCAN": 1.17, "HSE06": 0.93, "DD-PBE0": 0.5, "HISS": 0.6, "HSE06, relaxed": 0.9}, "stable_charge_at_the_conduction_edge,_before_any_hop": {"r²SCAN": "+1", "HSE06": "+1", "DD-PBE0": "+1", "HISS": "+1", "HSE06, relaxed": "+1"}, "those_methods_agree_on_it": true, "formation_energy_of_this_site's_vacancy_with_no_H,_before_any_settling_elsewhere,_by_charge_eV": {"+2": {"r²SCAN": 3.9, "HSE06": 4.02, "DD-PBE0": 4.92, "HISS": 4.99, "HSE06, relaxed": 4.06}, "0": {"r²SCAN": 4.52, "HSE06": 4.3, "DD-PBE0": 4.36, "HISS": 4.68, "HSE06, relaxed": 4.3}}, "energy_of_filling_it_from_H₂,_for_each_H,_with_electrons_at_the_conduction_edge_eV": {"from charge 0 to +1": {"r²SCAN": -0.67, "HSE06": -0.42, "DD-PBE0": -0.03, "HISS": -0.25, "HSE06, relaxed": -0.41}, "from charge +2 to +1": {"r²SCAN": -0.05, "HSE06": -0.14, "DD-PBE0": -0.58, "HISS": -0.56, "HSE06, relaxed": -0.18}}, "notes": ["At charge +1, it settled outside the places or the bonding that were searched, and the values are for where it went.", "At charge 0, in relaxed HSE06, the electrons lie in the conduction band, so there is no value.", "At charge 0, the program warns of gap_may_close in relaxed HSE06.", "At charge 0, relaxing in HSE06 led to another structure, with a move of 2.2 Å, so that has no value.", "At charge −1, a start whose charge was trapped further off, and so doesn't count as this defect's, lay 0.3 eV lower in the search."], "note_on_the_runs": "A run of rough relaxations has up to four, with the time of all and the steps of the longest.", "run_times": ["rough r²SCAN relaxations of a search, in our DFT code, 13 runs (180 atoms): 63 to 641 s each on 8 vCPUs (AMD EPYC).", "relaxations with a learned potential, and not DFT, 2 runs (180 atoms): 8 to 9 s each on one shared H100.", "rough r²SCAN relaxations of a search, in our DFT code, 72 runs (180 atoms): 110 to 3,249 s each on 4 vCPUs (AMD EPYC, AMD EPYC 9755, Intel Xeon).", "r²SCAN relaxation and single point, in our DFT code, 5 runs (180 atoms): 183 to 447 s each on 8 vCPUs (AMD EPYC, AMD EPYC 9755, Intel Xeon).", "single points in HSE06, DD-PBE0, HISS, with the search for lower states, in our DFT code, 3 runs (180 atoms): 40 to 149 s each on one H100.", "HSE06 relaxation and single point, in our DFT code, 3 runs (180 atoms): 23 to 62 s each on one H100.", "single points in HSE06, DD-PBE0, HISS, with the search for lower states, in our DFT code, 2 runs (180 atoms): 777 to 2,294 s each on 16 vCPUs (AMD EPYC, Intel Xeon).", "HSE06 relaxation and single point, in our DFT code, 2 runs (180 atoms): 431 to 448 s each on 16 vCPUs (AMD EPYC).", "r²SCAN force constants by finite differences, in our DFT code, 3 runs (180 atoms): 191 to 368 s each on 8 vCPUs (AMD EPYC, AMD EPYC 9755).", "the molecule O₂ in each method, in our DFT code (2 atoms): 44 s on one H200.", "the molecule H₂ in each method, in our DFT code (2 atoms): 43 s on one H200.", "rough r²SCAN relaxations of a search, in our DFT code (180 atoms): 8 s on one H200.", "r²SCAN relaxation and single point, in our DFT code (180 atoms): 12 s on one H200.", "single points in HSE06, DD-PBE0, HISS, with the search for lower states, in our DFT code (180 atoms): 38 s on one H200.", "HSE06 relaxation and single point, in our DFT code (180 atoms): 19 s on one H200.", "single points in r²SCAN, HSE06, DD-PBE0, HISS, with the search for lower states, in our DFT code (180 atoms): 125 s on one H200.", "single points in HSE06, with the search for lower states, in our DFT code (180 atoms): 38 s on one H200."]}